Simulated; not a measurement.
{"formula": "GdZnIn", "space_group": "P6_3/mmc", "property": "electric field gradients and quadrupole couplings", "method": {"name": "r²SCAN", "program": "dft", "known_error": "In our tests on 74 crystals, none a known magnet or with a U, 83 quadrupole couplings lay typically 10% from the measured ones, but small ones can be far off, and in four salts with nearly degenerate d orbitals Fe's Mössbauer splittings were mostly 1.6 to 3 times too large."}, "notes": ["The gradients are for atoms at rest. Vzz is the tensor's principal value of largest size. A coupling is the size of eQVzz/h, for the isotope's tabulated quadrupole moment Q (Stone, IAEA, INDC(NDS)-0833, 2021).", "Spin–orbit coupling is left out, which can move the gradients at and beside Gd and In. In our tests it moved some heavy elements' by next to nothing, and Bi's in Bi₂Se₃ by over half.", "The gradient at Gd is less sure than the known error says: in our tests on three metals, Gd's was 0.4 to 1.6 times the measured one.", "The gradients are those of the magnetic state, whose order, uneven filling of the orbitals or slight distortion can give a site a gradient or an asymmetry that the structure's symmetry forbids. Where it makes a site's atoms differ, the largest is given. An NQR line leaves out the hyperfine field of that order, which would split it.", "The remaining notes are on the crystal's structure and ground state.", "A real form can lie above another if it is made at high pressure or temperature. DFT can also misrank two forms, as r²SCAN puts rutile above anatase, and hcp Co above bcc.", "r²SCAN can choose the wrong magnetic order in a metal."], "caution": "Some of these results are doubtful; see the notes after them.", "values": {"sites": {"Gd": {"Vzz_1e21_V_per_m2": -6.68, "asymmetry": 0.0, "isotope": "155Gd", "quadrupole_coupling_size_MHz": 205, "highest_NQR_line_MHz": 103}, "Zn": {"Vzz_1e21_V_per_m2": 5.16, "asymmetry": 0.0, "isotope": "67Zn", "quadrupole_coupling_size_MHz": 15.2, "highest_NQR_line_MHz": 4.57}, "In": {"Vzz_1e21_V_per_m2": 10.6, "asymmetry": 0.0, "Vzz_axis": "along c", "isotope": "115In", "quadrupole_coupling_size_MHz": 198, "highest_NQR_line_MHz": 33.0}}}, "structure": {"cell": {"a": 4.678, "c": 7.257}, "sites": [["Gd", "2a", 0, 0, 0], ["Zn", "2c", "1/3", "2/3", 0.25], ["In", "2d", "1/3", "2/3", 0.75]], "relaxed_in": "r²SCAN", "starting_structure": "a calculated one from the Materials Project"}, "ground_state": {"method": "r²SCAN", "program": "dft", "energy_above_hull_meV_per_atom": 30, "magnetic_order": "ferromagnetic"}, "notes_on_the_results": {"notes": ["By Löwdin's projections, In's p orbital along the axis of Vzz holds 0.92 electrons, and the two across it 1.01 each on average. These counts move charge from anions to cations, so they compare only between sites with like neighbours, and to about 0.03 electron. In our tests an imbalance of under 0.2 electron followed the gradient poorly.", "At Gd and Zn, a coarser mesh of k-points may change the gradient by up to a quarter, or by 0.04 × 10²¹ V/m² where it is small.", "The remaining notes are on the crystal's structure and ground state.", "The crystal lies 30 meV per atom above another structure of this formula, one from OQMD in space group P6_3mc."]}, "run_times": {"this_property": ["r²SCAN single point with electric field gradients, 2 runs (6 atoms, spin-polarised): 21 s (1,764 k-points) and 35 s (3,600 k-points) on 16 vCPUs (AMD EPYC).", "r²SCAN single point (6 atoms, 1,008 k-points, spin-polarised): 68 s on 4 vCPUs (AMD EPYC).", "Together these used 19 vCPU-minutes."]}}